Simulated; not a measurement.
{"formula": "CaMgPt2Ga4", "space_group": "Amm2", "property": "Bader charges", "method": {"name": "r²SCAN, with Bader's analysis of the density", "program": "our DFT code", "known_error": "In our tests on over 100 crystals, our DFT code's and VASP's mean charges of an element differed by 0.01 e in the median, and by about 0.3 e at most, in perchlorates, where our DFT code's match a calculation with all the electrons."}, "notes": ["Sites are numbered by element in the order of the structure's list, and are given only where an element's atoms differ by 0.05 e or more.", "A Bader charge is not an oxidation state: in a salt it's usually smaller, and in an alloy it also counts how the atoms share the space.", "Our own script averages the atoms' charges, and gives any maximum of the density on a bond between two like atoms of a non-metal or metalloid to those atoms.", "Electrons between the atoms, as in an electride, count as an atom's unless the density has a maximum there.", "The values leave out spin–orbit coupling."], "values": {"mean_charges_e": {"Ca": 1.37, "Mg": 1.6, "Pt": -1.73, "Ga": 0.12}, "charges_of_unlike_sites_e": {"Pt1": -1.53, "Pt2": -1.94, "Ga1": 0.07, "Ga2": 0.17}, "mean_basin_volumes_Å3": {"Ca": 12.6, "Mg": 6.7, "Pt": 26.5, "Ga": 17.7}}, "structure": {"cell": {"a": 7.049, "b": 4.194, "c": 9.691}, "sites": [["Ca", "2a", 0, 0, 0], ["Mg", "2b", 0.5, 0, 0.1503], ["Pt", "2a", 0, 0, 0.2858], ["Pt", "2b", 0.5, 0, 0.866], ["Ga", "4c", 0.2043, 0, 0.7108], ["Ga", "4c", 0.3068, 0, 0.4342]], "relaxed_in": "r²SCAN", "starting_structure": "a calculated one from the Open Quantum Materials Database"}, "ground_state": {"method": "r²SCAN", "program": "our DFT code", "energy_above_hull_meV_per_atom": 30, "magnetic_order": "none"}, "run_times": {"this_property": ["Our DFT code, r²SCAN single point with Bader charges (8 atoms, 600 k-points): 51 s on 4 vCPUs (AMD EPYC)."]}}